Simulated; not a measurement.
{"formula": "LaF3", "space_group": "Pmmn", "property": "electric field gradients and quadrupole couplings", "method": {"name": "r²SCAN", "program": "dft", "known_error": "In our tests on 74 crystals, 83 quadrupole couplings of various elements lay typically 10% from the measured ones, and within 25% four times in five, though small ones can be far off."}, "notes": ["The gradients are for atoms at rest. Vzz is the tensor's principal value of largest size. A coupling is the size of eQVzz/h, for the isotope's tabulated quadrupole moment Q (Stone, IAEA, INDC(NDS)-0833, 2021). A site's number counts its element's sites in the structure's order.", "The remaining notes are on the crystal's structure and ground state.", "The gap of a halide in r²SCAN is typically 25 to 35% too narrow, by our tests."], "caution": "The crystal's structure or ground state is in some doubt; see the notes after the results.", "structure": {"origin_choice": 2, "cell": {"a": 4.149, "b": 5.262, "c": 4.642}, "sites": [["La", "2a", 0.25, 0.25, 0.224], ["F", "2b", 0.25, 0.75, 0.116], ["F", "4e", 0.25, 0.0031, 0.6715]], "relaxed_in": "r²SCAN", "starting_structure": "a calculated one from the Materials Project"}, "values": {"sites": {"La": {"Vzz_1e21_V_per_m2": -7.57, "asymmetry": 0.07, "Vzz_axis": "along a", "isotope": "139La", "quadrupole_coupling_size_MHz": 37.7, "highest_NQR_line_MHz": 8.08}, "F1": {"Vzz_1e21_V_per_m2": -3.45, "asymmetry": 0.73}, "F2": {"Vzz_1e21_V_per_m2": -1.96, "asymmetry": 0.3}}}, "measured": ["Measured on LaF3 (P-3c1): field gradient asymmetry 0.82 (for La, by nuclear magnetic resonance, on a powder).", "Measured on LaF3 (P-3c1): quadrupole coupling 15.9 MHz (for La, for ¹³⁹La, by nuclear magnetic resonance, on a powder)."], "ground_state": {"method": "r²SCAN", "program": "dft", "energy_above_hull_meV_per_atom": 95, "magnetic_order": "none"}, "notes_on_the_results": {"notes": ["The remaining notes are on the crystal's structure and ground state.", "The crystal lies 95 meV per atom above another structure of this formula, a measured one (COD 9017319) in space group P-3c1."]}, "run_times": {"this_property": ["r²SCAN single point with electric field gradients (8 atoms, 360 k-points): 10 s on 4 vCPUs (AMD EPYC)."]}}